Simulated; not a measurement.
{"formula": "Ag2CoScF7", "space_group": "Imma", "property": "surface energy and band edges", "of": {"face": "(0 0 1)", "termination": "half a plane of Ag2Sc2, with 4 F at 0.50 Å beneath it as cut"}, "method": {"name": "r²SCAN+U (U = 2.3 eV on Co) on a slab", "program": "dft"}, "notes": ["The cut leaves half of one plane on each side, and a face that ends in a whole plane can have very different values.", "The cut breaks 17.7 Ag–F (2.34 to 2.85 Å) and 7.6 Sc–F (2.00 to 2.04 Å) bonds per nm², for the two new faces together.", "In the slab's middle, the orbitals that have a U started from the crystal's own filling. Near its faces they went on from a thinner slab's, which had started from that too. The free atoms were slightly shaken. The outer ions' other fillings weren't searched, and one may lie lower.", "The slab is bare and stoichiometric. A learned potential (PET-OMat) chose its cut and starting positions, from which r²SCAN+U relaxed it, with its middle held.", "The remaining notes are on the crystal's structure and ground state.", "In our tests on five chlorides and bromides, the gap in r²SCAN with a U was up to 1.5 eV too narrow. We have tested no fluoride, whose gap may be several eV too narrow.", "r²SCAN+U can choose the wrong magnetic order, or give one to a crystal that really has none."], "caution": "Some of these results are doubtful; see the notes after them.", "structure": {"cell": {"a": 7.486, "b": 10.544, "c": 7.804}, "sites": [["Ag", "4a", 0, 0, 0], ["Ag", "4c", 0.25, 0.25, 0.25], ["Co", "4d", 0.25, 0.25, 0.75], ["Sc", "4b", 0, 0, 0.5], ["F", "4e", 0, 0.25, 0.8369], ["F", "8h", 0, 0.0941, 0.271], ["F", "16j", 0.1982, 0.1186, 0.5646]], "relaxed_in": "r²SCAN+U (U = 2.3 eV on Co)", "starting_structure": "a calculated one from the Materials Cloud three-dimensional crystals database, as copied in the data set Massive Atomic Diversity", "slab": {"atoms": 110, "thickness_A": 19.5, "surface_cell": {"a": 7.49, "b": 10.54, "gamma": 90.0}}}, "values": {"surface_energy_J_per_m2": null, "ionisation_energy_eV": null, "electron_affinity_eV": null}, "ground_state": {"method": "r²SCAN+U", "program": "dft", "energy_above_hull_meV_per_atom": 19, "magnetic_order": "antiferromagnetic"}, "notes_on_the_results": {"notes": ["The slab, or the cell that it's set against, may not have kept the crystal's state of spins and orbitals. So its figures are unreliable, and none is given as a value."], "on_the_method": {"known_error": "None applies, since it gives no value."}}, "run_times": {"this_property": ["The learned potential PET-OMat, first guess at the structure, which DFT may not use (22 atoms): 8 s on 4 vCPUs (AMD EPYC).", "The learned potential PET-OMat, screening and relaxations of candidate slabs, 4 runs: from 2.9 min (at most 96 atoms, 1 face) to 14 min (at most 96 atoms, 11 faces) on 16 vCPUs (AMD EPYC), summing to 24 min.", "r²SCAN+U single point, 10 runs (spin-polarised): from 20 s (22 atoms, 42 k-points) to 14 min (132 atoms, 6 k-points, cell with vacuum) on 16 vCPUs, summing to 40 min.", "r²SCAN+U single point, 2 runs (22 atoms, 36 k-points, spin-polarised): 48 to 70 s each on 4 vCPUs (Intel Xeon).", "r²SCAN+U relaxation in a fixed cell, 7 runs (spin-polarised): from 81 s (22 atoms, 36 k-points, 6 steps) to 38 min (88 atoms, 6 k-points, cell with vacuum, 20 steps) on 16 vCPUs (Intel Xeon), summing to 91 min.", "r²SCAN+U single point, with its SCF unconverged, 2 runs (66 atoms, 64 k-points, spin-polarised, cell with vacuum): 1.9 to 3.7 h each on 32 vCPUs (Intel Xeon).", "r²SCAN+U single point, out of memory (66 atoms, 64 k-points, spin-polarised, cell with vacuum): 20 s on 32 vCPUs (Intel Xeon).", "r²SCAN+U single point with band energies (110 atoms, 6 k-points, bands at 17 k-points, spin-polarised, cell with vacuum): 13 min on 16 vCPUs (Intel Xeon).", "r²SCAN+U single point with band energies (22 atoms, 3×3×3 k-mesh, bands at 1 k-point, spin-polarised): 24 s on 4 vCPUs (Intel Xeon).", "HSE06 single point with band energies (22 atoms, 3×3×3 k-mesh, bands at 1 k-point, spin-polarised): 66 s on 16 vCPUs (AMD EPYC).", "Together these used 224 vCPU-hours.", "These runs were for 5 cuts of its faces together."]}}